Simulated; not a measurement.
{"formula": "YMg3Cu3", "space_group": "P6_3/m", "property": "optical response and colour of a metal", "method": {"name": "r²SCAN", "program": "dft", "known_error": "In our tests on 21 metals, its reflectance near 633 nm missed the measured one by 4 percentage points in the median, but by 19 to 28 in copper, TiN and AuAl₂, and in an earlier test by 38 in VN."}, "notes": ["The spectrum is that of independent particles, without local fields or spin–orbit coupling. The free electrons' damping isn't calculated, but taken as 0.1 eV. The transitions between bands are smeared by 0.1 eV, and their lifetimes, which would smooth peaks and dips, are left out.", "A reflectance is a flat surface's at normal incidence, and the colour is that of its mirror reflection in daylight. They and ε are means over polarisations. The film is free-standing and has that mean ε, and the sunlight is AM1.5G. The sphere is far smaller than the wavelength, and a value for a range is a mean over photon energy.", "r²SCAN puts the filled d bands of Cu too high, so any transitions from them begin too low, in a true metal by some tenths of an eV.", "The lowest plasmon is taken as the first energy at which ε₁ rises through zero with an ε₂ under 2, or under 5 if that zero is sharp. The strongest peak of energy loss can lie far higher. Over 8 eV ε₁ often grazes zero, so the plasmon can be many eV wide, and another zero could have counted. Its energy hasn't been tested against measurement."], "values": {"unscreened_plasma_energy_of_free_electrons_eV": 4.24, "least_unscreened_plasma_energy_over_polarisations_eV": 3.77, "polarisation_of_plasmon_and_onset": "along c", "lowest_plasmon_eV": 11.92, "interband_onset_eV": null, "reflectance_percent": {"450 nm": 63, "550 nm": 70, "633 nm": 73, "650 nm": 73}, "permittivity_at_633_nm": {"ε1": -16, "ε2": 17}, "interband_ε2": {"0.5 eV": 103, "0.75 eV": 75, "1 eV": 54, "1.25 eV": 40, "1.5 eV": 25, "2 eV": 15, "3 eV": 8.2, "5 eV": 4.6}, "plasmonic_quality_−ε1/ε2_at_633_nm": 0.98, "colour_CIELAB": {"L*": 87, "a*": -1, "b*": 6, "C*": 6}, "sunlight_absorbed_by_an_opaque_piece_percent": 27, "daylight_through_a_10_nm_film_percent": 27, "width_of_hyperbolic_range_eV": 0.0, "absorption_of_a_small_sphere_in_water_um2_per_um3": {"400 to 700 nm": 19, "700 to 1350 nm": 3.3}, "mean_interband_ε2_from_800_to_2500_nm": 57}, "structure": {"cell": {"a": 8.203, "c": 4.436}, "sites": [["Y", "2c", "1/3", "2/3", 0.25], ["Mg", "6h", 0.262, 0.0321, 0.25], ["Cu", "6h", 0.4613, 0.4053, 0.25]], "relaxed_in": "r²SCAN", "starting_structure": "a calculated one from the Alexandria database"}, "ground_state": {"method": "r²SCAN", "program": "dft", "energy_above_hull_meV_per_atom": 59, "magnetic_order": "none"}, "notes_on_the_results": {"notes": ["The free electrons' plasma energy is 4.24 eV (3.8 across c and 5.1 along c). The plasmon is given for light polarised along c, where the crystal conducts best. With the transitions between bands, the lowest plasmon lies at 11.92 eV, where that polarisation's ε₁ rises through zero and ε₂, with the free electrons' part, is 0.52.", "For light polarised along c, the ε₂ of the transitions between bands is already over 1 at 0.3 eV, the lowest energy that is looked at, so no onset is given. A clear window, in which it stays under 1 just above the plasmon, is looked for only where the plasmon lies under 5 eV.", "At 633 nm, depending on the polarisation, it reflects 72% across c and 75% along c, a contrast of 3 points.", "The absorption of a small sphere of it in water has no strong, clear peak between 0.5 and 5 eV, but rises to 118 μm² per μm³ by 5 eV. The sphere's plasmon needs ε₁ near −3.5 and a small ε₂."]}, "run_times": {"this_property": ["r²SCAN single point with independent-particle optics (14 atoms, 270 k-points, 186 bands, k·p interpolation between the k-points): 66 s on 4 vCPUs (AMD EPYC)."]}}